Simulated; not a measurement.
{"formula": "BaB2O4", "space_group": "R3c", "property": "surface energy and band edges", "of": {"face": "(0 1 -1 2)", "terminations": ["half a plane of Ba, with O at 0.30 Å beneath it as cut", "half a plane of Ba, with O at 0.50 Å beneath it as cut"]}, "method": {"name": "r²SCAN on a slab", "program": "dft"}, "notes": ["The cut leaves half of one plane on each side, and a face that ends in a whole plane can have very different values.", "The cut breaks 11.4 Ba–O (2.63 to 3.05 Å) bonds per nm², for the two new faces together.", "The slab's two sides differ, so its energy and stress are their means, and any pair of numbers is in the order of the terminations.", "The slab is bare and stoichiometric. A learned potential (PET-OMat) chose its cut.", "The remaining notes are on the crystal's structure and ground state.", "A real form can lie above another if it is made at high pressure or temperature. DFT can also misrank two forms, as r²SCAN puts rutile above anatase, and hcp Co above bcc.", "The gap in r²SCAN is typically 20 to 30% too narrow, by our tests."], "caution": "Some of these results are doubtful; see the notes after them.", "structure": {"cell": {"a": 12.57, "c": 12.701}, "sites": [["Ba", "18b", 0.0032, 0.3601, 0], ["B", "18b", 0.1232, 0.0221, 0.1382], ["B", "18b", 0.1296, 0.0426, 0.8761], ["O", "18b", 0.0218, 0.1186, 0.6357], ["O", "18b", 0.0413, 0.1241, 0.3782], ["O", "18b", 0.1417, 0.4288, 0.8116], ["O", "18b", 0.1696, 0.4177, 0.5374]], "relaxed_in": "r²SCAN", "starting_structure": "a measured one from the Crystallography Open Database", "slab": {"atoms": 126, "thickness_A": 16.5, "surface_cell": {"a": 8.4, "b": 12.57, "gamma": 90.0}}}, "values": {"mean_surface_energy_J_per_m2": null, "ionisation_energy_eV": null, "electron_affinity_eV": null}, "ground_state": {"method": "r²SCAN", "program": "dft", "energy_above_hull_meV_per_atom": 8, "magnetic_order": "none"}, "notes_on_the_results": {"notes": ["As cut, the slab has an electric field inside, from a polar cut or from charge that passes between its sides, and it wasn't relaxed. Another termination of this face needn't have one. Such a field tilts a slab's levels, and makes its energy depend on its thickness. So its figures are unreliable, and none is given as a value.", "The remaining notes are on the crystal's structure and ground state.", "The crystal lies 8 meV per atom above another structure of this formula, one from our own calculations in space group P2_1/c."], "on_the_method": {"known_error": "None applies, since it gives no value."}}, "run_times": {"this_property": ["The learned potential PET-OMat, first guess at the structure, which DFT may not use (42 atoms): 14 s on 4 vCPUs (AMD EPYC).", "The learned potential PET-OMat, screening and relaxations of candidate slabs, 7 runs: from 16 s (at most 128 atoms) to 14 min (at most 200 atoms, 4 faces) on 16 vCPUs, summing to 50 min.", "r²SCAN single point, 14 runs: from 20 s (84 atoms, 4 k-points, cell with vacuum) to 13 min (252 atoms, 20 k-points, cell with vacuum) on 16 vCPUs (AMD EPYC), summing to 50 min.", "r²SCAN single point (42 atoms, 42 k-points): 85 s on 4 vCPUs (AMD EPYC).", "r²SCAN single point, 4 runs (42 atoms): from 26 s (24 k-points) to 46 s (32 k-points) on 4 vCPUs, summing to 2.5 min.", "r²SCAN relaxation in a fixed cell, 3 runs (4 k-points, cell with vacuum): from 48 s (84 atoms, 8 steps) to 77 s (126 atoms, 7 steps) on 16 vCPUs (AMD EPYC), summing to 3.4 min.", "r²SCAN single point with band energies (126 atoms, 6 k-points, bands at 17 k-points, cell with vacuum): 2.7 min on 16 vCPUs (AMD EPYC).", "r²SCAN single point with band energies (42 atoms, 3×3×3 k-mesh, bands at 1 k-point): 27 s on 4 vCPUs (AMD EPYC).", "HSE06 single point with band energies (42 atoms, 3×3×3 k-mesh, bands at 1 k-point): 74 s on 16 vCPUs (AMD EPYC).", "HSE06 single point (84 atoms, 4 k-points, cell with vacuum): 2.4 min on 16 vCPUs (AMD EPYC).", "Together these used 30 vCPU-hours.", "These runs were for 8 cuts of its faces together."]}}